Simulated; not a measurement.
{"subject": "A step of wet etching: the Si–Si bond of Si(SiH₃)₂(OH)–SiH₃, attacked in water by HO₂⁻, as an oxidant, with no further water molecules", "context": "The cluster is a free molecule that stands for one site of silicon, with no lattice to hold it. The etchant is met in the SC-1 clean. Clusters and etchants are crossed systematically, so this needn't be a workable etch, and one step's rate isn't a film's etch rate.", "cluster_smiles": "O[Si:1]([SiH3])([SiH3])[SiH3:2]", "etchant_smiles": "[O-:3][OH:4]", "numbered_atoms": "1 is the centre, 2 leaves it, and 3 or an atom like it attacks, and parts from 4. Protons on N, O, S and halogens are free to move, so the names are of the starting forms.", "total_charge": -1, "method": {"search": "A learned potential (OrbMol-v2), with a correction for the solvent that we fitted to DFT, searched at random for the complexes, intermediates and saddles, with protons passing directly or by way of the other molecules. It kept only paths on which the named etchant breaks the named bond, though a water may bind the centre too, and which leave the cluster's other bonds whole. So an attack by another of the molecules, on another bond or on a capping group may be faster. Most of that search ran on a quicker network that we taught to copy the potential, which then refined the lowest. All structures are closed shells, so no path by way of radicals, or of the solid's own electrons and holes, was searched.", "structures_and_vibrations": "B3LYP-D4 in PySCF, in a C-PCM continuum of water with SMD's radii (but at least 2 Å for metals), then converged the lowest candidates, followed each saddle downhill to both its ends by relaxations in short steps, and gave the vibrations, by differences of its forces. Its basis is def2-SVP on H to F, and def2-TZVP on heavier atoms without the main groups' f functions, with diffuse functions on N, chalcogens and halogens. Every structure, vibration and energy here is from DFT or beyond. ", "energies": "Final energies are single points by PySCF, in the def2-TZVPD basis with density fitting, in SMD's continuum of water at 25 °C, with SMD18's radii for Br and I and at least 2 Å for each metal. Elements past Kr have def2's scalar-relativistic core potentials, and there is no other relativity, no spin–orbit coupling and no counterpoise correction. The second continuum is C-PCM, with 1.2 times the van der Waals radii (1.32 Å for H, and at least 2.4 Å for metals) and no surface tensions. The values in a vacuum are on the same structures. There most ions with two or more negative charges don't bind their last electrons, which only the basis holds in. CCSD(T) is a composite estimate of its basis limit in a vacuum, with ωB97M-V's solvation energy added: Hartree–Fock in quadruple zeta, MP2's correlation extrapolated from triple and quadruple zeta (both by PySCF), and Psi4's DLPNO-CCSD(T) less its local MP2 in triple zeta, with its normal cut-offs, but for a tight one on pairs and looser ones on triples. The bases are jun-cc-pV(n+d)Z for H, B to F and Al to Cl, cc-pwCVnZ for the d block, and aug-cc-pwCVnZ less its highest diffuse shell for the heavier p block, with core potentials from Cu on. The d block's outer cores and the heavier p block's d shells are correlated, and other cores are frozen. On 14 small reactions of ours, the local approximation was 0.014 eV (0.6% of their mean size) from canonical CCSD(T) on average, and at most 0.04 eV (3%), and bound every complex a little too weakly.", "charges_and_bond_orders": "Charges, Wiberg's bond orders (both in intrinsic atomic orbitals) and frontier levels are ωB97M-V's in SMD. Atoms are numbered by their lines in that point's own structure, and angles are in degrees.", "free_energies": "A free energy adds to each method's energy the zero-point and thermal terms of a rigid rotor and harmonic oscillator, with Grimme's free-rotor entropy for soft modes, at 1 mol/L. Each state is the lowest arrangement that was found for it, with no symmetry number or entropy of conformers, so values are for one bond. Changes of conformer and of hydrogen bonds, the moves of protons away from an intermediate's centre or within the reactants' and products' complexes, and a metal's uptake of water are all taken to be fast.", "barriers_and_rates": "The barrier is the largest rise in free energy along the path, from the separate reactants, their complex, or any intermediate that is reached before that rise's top. B3LYP-D4, with estimated thermal terms, judges which minima off the path are so reached. But where such a minimum seemed deep enough to raise the barrier, and its way in lay within about 30 kJ/mol of that top, ωB97M-V at 25 °C settles it for all methods. Every method's barrier is along the path that is lowest by ωB97M-V, which needn't be its own lowest. Rates are Eyring's, with no tunnelling or recrossing. The continuum is that of pure water at 25 °C at every temperature, which is a rough stand-in for a hot or concentrated bath, and its own entropy is counted in the energy. Bringing molecules together costs a gas's entropy here, so a barrier from the separate reactants probably grows too fast with temperature, by roughly 15 kJ/mol in 100 K, and these rates give no reliable activation energy."}, "known_errors": "These calculations missed their check against measurements, in every method. On 31 measured rates of molecules in water, ωB97M-V's barriers are 13 kJ/mol (17%) off on average, which is over a hundredfold in rate. It orders 49 of 53 clearly different pairs of molecules' rates rightly, but its differences are about as far off as the measured ones are large. Against 19 etch rates of Si, Ge and their compounds, each taken as one site's barrier, it's 27 kJ/mol (30%) off, and orders only 16 of 21 clear pairs rightly, so it doesn't predict selectivities. Its 22 activation energies are 30 kJ/mol (51%) too low on average. No molecule tested an oxidation, fluoride's attack on Si, or any bond of Si or Ge but Si–O, and nothing tested HfO₂, ZrO₂, a low-k film or any III–V compound but AlN. For Si–Si and Si–H bonds, ωB97M-V's barriers are 4 kJ/mol (5%) off on average against five etch rates of silicon, in baths with no oxidant. The continuum alone hydrates a small ion too weakly, so with few waters the separate reactants lie too high, by tens of kJ/mol where there are none, and the levels above them are too low. The barrier can still be much higher, with so little water to carry a proton or hydrate the group that leaves. In our oxidations by peroxides, ωB97M-V is on average 14 kJ/mol (about 12% of the barrier) above CCSD(T) at 100 highest saddles whose O–O is over 1.7 Å, by up to 49, but on average level with it at 292 shorter ones. So a barrier with a long O–O is probably too high, and its choice between two mechanisms with unlike O–O lengths is unreliable. The products' complex is the lowest oxidised form that was found, which may lie further steps beyond the last saddle. In our own tests, three new searches in place of the one, with an earlier and less thorough way of following them up, moved 102 barriers by 4 kJ/mol (6%) on average, 13 of them by over 10, and by at most 26. Converging and vibrating the structures again in a triple-zeta basis on every atom moved 21 smaller cases' barriers by 1.2 kJ/mol (1.4%) on average, and by at most 4. The forces leave out the grid's response. Adding it, on a finer grid, moved 34 structures' free energies by 0.3 kJ/mol on average (0.4% of a typical barrier), and by at most 3.", "separate_reactants": {"about": "The zero of every level is the cluster alone at 1 mol/L, and the etchant together with its waters at 1 mol/L, each in the continuum.", "cluster": {"centre": "Si2", "centre's_charge": 0.52, "centre's_neighbours": [{"atoms": "Si2–Si5", "group": "SiH₃, which leaves", "length_ang": 2.355, "bond_order": 0.95, "charge": 0.36}, {"atoms": "Si2–O1", "group": "OH", "length_ang": 1.682, "bond_order": 0.74, "charge": -0.9, "hydrogen_bonds_accepted": 0, "angle_from_the_leaving_atom": 111}, {"atoms": "Si2–Si3", "group": "SiH₃", "length_ang": 2.348, "bond_order": 0.97, "charge": 0.39, "angle_from_the_leaving_atom": 110}, {"atoms": "Si2–Si4", "group": "SiH₃", "length_ang": 2.355, "bond_order": 0.95, "charge": 0.36, "angle_from_the_leaving_atom": 109}], "highest_filled_eV": -9.275, "lowest_empty_eV": 0.667}, "etchant_with_its_waters": {"molecules": "HO₂⁻", "highest_filled_eV": -8.118}}, "mechanism": "oxidation in several steps", "lowest_path_found": [{"point": "the reactants' complex", "molecules": "Si₄H₉O⁻ + H₂O₂", "free_energy_at_25_C_kJ_per_mol": {"ωB97M-V": -28.9, "PBE0-D3(BJ)": -36.7, "r²SCAN-D4": -42.8, "LC-ωPBE-D3(BJ)": -27.6, "CCSD(T)": -31.1, "ωB97M-V in C-PCM": -49.9}, "energy_without_thermal_terms_by_ωB97M-V_kJ_per_mol": -69.7, "centre": "Si2", "centre's_charge": 0.61, "centre's_neighbours": [{"atoms": "Si2–Si5", "group": "SiH₃, which leaves", "length_ang": 2.365, "bond_order": 0.91, "charge": 0.29}, {"atoms": "Si2–O1", "group": "O", "length_ang": 1.612, "bond_order": 0.93, "charge": -1.11, "hydrogen_bonds_accepted": 1, "angle_from_the_leaving_atom": 114}, {"atoms": "Si2–Si3", "group": "SiH₃", "length_ang": 2.365, "bond_order": 0.91, "charge": 0.29, "angle_from_the_leaving_atom": 104}, {"atoms": "Si2–Si4", "group": "SiH₃", "length_ang": 2.36, "bond_order": 0.93, "charge": 0.32, "angle_from_the_leaving_atom": 105}]}, {"point": "saddle 1", "what": "Between the two ends of its descents, Si2–O6 forms and H8 moves from O6 to O1.", "unstable_mode_per_cm": "163i", "that_mode_mostly_changes": ["O6–H8"], "free_energy_at_25_C_kJ_per_mol": {"ωB97M-V": 9.3, "PBE0-D3(BJ)": 13.3, "r²SCAN-D4": 3.5, "LC-ωPBE-D3(BJ)": 17.2, "CCSD(T)": 11.9, "ωB97M-V in C-PCM": -7.2}, "energy_without_thermal_terms_by_ωB97M-V_kJ_per_mol": -37.5, "centre": "Si2", "centre's_charge": 0.55, "centre's_neighbours": [{"atoms": "Si2–Si5", "group": "SiH₃, which leaves", "length_ang": 2.354, "bond_order": 0.95, "charge": 0.35}, {"atoms": "Si2–O1", "group": "OH", "length_ang": 1.68, "bond_order": 0.74, "charge": -0.92, "hydrogen_bonds_accepted": 0, "angle_from_the_leaving_atom": 104}, {"atoms": "Si2–Si3", "group": "SiH₃", "length_ang": 2.343, "bond_order": 0.95, "charge": 0.37, "angle_from_the_leaving_atom": 110}, {"atoms": "Si2–Si4", "group": "SiH₃", "length_ang": 2.351, "bond_order": 0.95, "charge": 0.35, "angle_from_the_leaving_atom": 107}, {"atoms": "Si2–O6", "group": "O(O)", "length_ang": 2.782, "bond_order": 0.06, "charge": -0.72, "hydrogen_bonds_accepted": 1, "angle_from_the_leaving_atom": 173}], "other_changing_bonds": [{"atoms": "O6–H8", "length_ang": 1.955, "bond_order": 0.04}]}, {"point": "intermediate 1", "what": "an adduct", "molecules": "Si₄H₁₁O₃⁻", "free_energy_at_25_C_kJ_per_mol": {"ωB97M-V": -30.2, "PBE0-D3(BJ)": -29.2, "r²SCAN-D4": -42.3, "LC-ωPBE-D3(BJ)": -16.1, "CCSD(T)": -27.1, "ωB97M-V in C-PCM": -58.6}, "energy_without_thermal_terms_by_ωB97M-V_kJ_per_mol": -77.6, "centre": "Si2", "centre's_charge": 0.78, "centre's_neighbours": [{"atoms": "Si2–Si5", "group": "SiH₃, which leaves", "length_ang": 2.383, "bond_order": 0.85, "charge": 0.29}, {"atoms": "Si2–O1", "group": "OH", "length_ang": 1.709, "bond_order": 0.67, "charge": -0.92, "hydrogen_bonds_accepted": 0, "angle_from_the_leaving_atom": 130}, {"atoms": "Si2–Si3", "group": "SiH₃", "length_ang": 2.357, "bond_order": 0.9, "charge": 0.28, "angle_from_the_leaving_atom": 113}, {"atoms": "Si2–Si4", "group": "SiH₃", "length_ang": 2.462, "bond_order": 0.77, "charge": 0.17, "angle_from_the_leaving_atom": 90}, {"atoms": "Si2–O6", "group": "O(O)", "length_ang": 1.844, "bond_order": 0.46, "charge": -0.59, "hydrogen_bonds_accepted": 0, "angle_from_the_leaving_atom": 82}]}, {"point": "saddle 2", "what": "Between the two ends of its descents, Si5–O6 forms, Si2–Si5 breaks, O6–O7 breaks and H8 moves from O1 to O7.", "unstable_mode_per_cm": "36i", "that_mode_mostly_changes": ["Si5–O6", "O6–O7"], "free_energy_at_25_C_kJ_per_mol": {"ωB97M-V": -18.7, "PBE0-D3(BJ)": -22.3, "r²SCAN-D4": -42.5, "LC-ωPBE-D3(BJ)": 0.0, "CCSD(T)": -19.1, "ωB97M-V in C-PCM": -48.5}, "energy_without_thermal_terms_by_ωB97M-V_kJ_per_mol": -68.0, "centre": "Si2", "centre's_charge": 0.8, "centre's_neighbours": [{"atoms": "Si2–Si5", "group": "SiH₃, which leaves", "length_ang": 2.466, "bond_order": 0.72, "charge": 0.24}, {"atoms": "Si2–O1", "group": "OH", "length_ang": 1.729, "bond_order": 0.61, "charge": -0.95, "hydrogen_bonds_accepted": 0, "angle_from_the_leaving_atom": 155}, {"atoms": "Si2–Si3", "group": "SiH₃", "length_ang": 2.396, "bond_order": 0.85, "charge": 0.25, "angle_from_the_leaving_atom": 91}, {"atoms": "Si2–Si4", "group": "SiH₃", "length_ang": 2.353, "bond_order": 0.91, "charge": 0.27, "angle_from_the_leaving_atom": 97}, {"atoms": "Si2–O6", "group": "O(O)", "length_ang": 1.783, "bond_order": 0.55, "charge": -0.57, "hydrogen_bonds_accepted": 0, "angle_from_the_leaving_atom": 73}], "other_changing_bonds": [{"atoms": "Si5–O6", "length_ang": 2.583, "bond_order": 0.11}, {"atoms": "O6–O7", "length_ang": 1.53, "bond_order": 0.9}]}, {"point": "the products' complex", "molecules": "Si₄H₉O₂⁻ + H₂O", "free_energy_at_25_C_kJ_per_mol": {"ωB97M-V": -547.8, "PBE0-D3(BJ)": -525.4, "r²SCAN-D4": -544.9, "LC-ωPBE-D3(BJ)": -533.8, "CCSD(T)": -557.6, "ωB97M-V in C-PCM": -569.2}, "energy_without_thermal_terms_by_ωB97M-V_kJ_per_mol": -594.9, "centre": "Si2", "centre's_charge": 1.1, "centre's_neighbours": [{"atoms": "Si2–Si5", "group": "SiH₃(O), which leaves", "length_ang": 3.132, "bond_order": 0, "charge": 1.02}, {"atoms": "Si2–O1", "group": "O", "length_ang": 1.592, "bond_order": 1.02, "charge": -1.13, "hydrogen_bonds_accepted": 1}, {"atoms": "Si2–Si3", "group": "SiH₃", "length_ang": 2.363, "bond_order": 0.9, "charge": 0.29}, {"atoms": "Si2–Si4", "group": "SiH₃", "length_ang": 2.371, "bond_order": 0.87, "charge": 0.24}, {"atoms": "Si2–O6", "group": "O(Si)", "length_ang": 1.682, "bond_order": 0.64, "charge": -1.02, "hydrogen_bonds_accepted": 0}]}], "barrier": {"at_25_C_kJ_per_mol": {"ωB97M-V": 38.2, "PBE0-D3(BJ)": 50.0, "r²SCAN-D4": 46.4, "LC-ωPBE-D3(BJ)": 44.7, "CCSD(T)": 43.0, "ωB97M-V in C-PCM": 42.6}, "range_over_the_methods_kJ_per_mol": 11.8, "that_range_as_percent_of_ωB97M-V's_barrier": 31, "by_ωB97M-V_it_runs": "from the reactants' complex to saddle 1", "its_parts_by_ωB97M-V_kJ_per_mol": {"energy_in_a_vacuum": 42.7, "the_continuum": -10.5, "zero_point_energy": 0.8, "thermal_enthalpy": -2.1, "minus_T_times_entropy": 7.3}, "the_same_rise_by_the_structures'_B3LYP-D4_kJ_per_mol": 46.5}, "rates": [{"celsius": 25, "barrier_by_ωB97M-V_kJ_per_mol": 38.2, "log10_of_the_rate_per_second_with_1_mol_per_L_of_etchant": {"ωB97M-V": 6.1, "PBE0-D3(BJ)": 4.0, "r²SCAN-D4": 4.7, "LC-ωPBE-D3(BJ)": 5.0, "CCSD(T)": 5.3, "ωB97M-V in C-PCM": 5.3}, "log10_of_the_dilute_rate_constant_from_the_separate_reactants_by_ωB97M-V_L_per_mol_s": "so high that the reactants' meeting would limit it"}, {"celsius": 80, "barrier_by_ωB97M-V_kJ_per_mol": 39.2, "log10_of_the_rate_per_second_with_1_mol_per_L_of_etchant": {"ωB97M-V": 7.1, "PBE0-D3(BJ)": 5.3, "r²SCAN-D4": 5.9, "LC-ωPBE-D3(BJ)": 6.1, "CCSD(T)": 6.4, "ωB97M-V in C-PCM": 6.4}}], "another_path": {"mechanism": "oxidation in several steps", "points": ["the reactants' complex", {"point": "held point 1", "what": "No lower saddle was found for this part, in which Si5–O6 forms. In its place this is the structure relaxed with Si2–O6 held apart, from which DFT falls to this part's other end when it's let go. But that descent doesn't close the held bond, and stops with those atoms still 3.10 Å apart.", "force_left_on_that_bond_eV_per_ang": 0.04, "free_energy_at_25_C_kJ_per_mol": {"ωB97M-V": 13.6, "PBE0-D3(BJ)": 15.1, "r²SCAN-D4": 7.3, "LC-ωPBE-D3(BJ)": 19.6, "CCSD(T)": 15.8, "ωB97M-V in C-PCM": 0.6}, "energy_without_thermal_terms_by_ωB97M-V_kJ_per_mol": -33.4, "centre": "Si2", "centre's_charge": 0.54, "centre's_neighbours": [{"atoms": "Si2–Si5", "group": "SiH₃, which leaves", "length_ang": 2.353, "bond_order": 0.95, "charge": 0.36}, {"atoms": "Si2–O1", "group": "OH", "length_ang": 1.665, "bond_order": 0.77, "charge": -0.93, "hydrogen_bonds_accepted": 0, "angle_from_the_leaving_atom": 113}, {"atoms": "Si2–Si3", "group": "SiH₃", "length_ang": 2.351, "bond_order": 0.96, "charge": 0.36, "angle_from_the_leaving_atom": 109}, {"atoms": "Si2–Si4", "group": "SiH₃", "length_ang": 2.354, "bond_order": 0.95, "charge": 0.34, "angle_from_the_leaving_atom": 108}, {"atoms": "Si2–O6", "group": "O(O)", "length_ang": 3.369, "bond_order": 0, "charge": -0.78, "hydrogen_bonds_accepted": 0, "angle_from_the_leaving_atom": 63}]}, {"point": "intermediate 2", "what": "an intermediate with the bond whole", "molecules": "Si₄H₁₁O₃⁻", "free_energy_at_25_C_kJ_per_mol": {"ωB97M-V": -18.1, "PBE0-D3(BJ)": -18.1, "r²SCAN-D4": -27.2, "LC-ωPBE-D3(BJ)": -10.0, "CCSD(T)": -13.4, "ωB97M-V in C-PCM": -45.8}, "energy_without_thermal_terms_by_ωB97M-V_kJ_per_mol": -69.6, "centre": "Si2", "centre's_charge": 0.47, "centre's_neighbours": [{"atoms": "Si2–Si5", "group": "SiH₃(O), which leaves", "length_ang": 2.347, "bond_order": 0.92, "charge": 0.52}, {"atoms": "Si2–O1", "group": "OH", "length_ang": 1.691, "bond_order": 0.72, "charge": -0.93, "hydrogen_bonds_accepted": 0, "angle_from_the_leaving_atom": 114}, {"atoms": "Si2–Si3", "group": "SiH₃", "length_ang": 2.351, "bond_order": 0.97, "charge": 0.36, "angle_from_the_leaving_atom": 111}, {"atoms": "Si2–Si4", "group": "SiH₃", "length_ang": 2.357, "bond_order": 0.95, "charge": 0.33, "angle_from_the_leaving_atom": 109}]}, {"point": "saddle 3", "what": "Between the two ends of its descents, Si2–O6 forms, Si2–Si5 breaks, O6–O7 breaks and H8 moves from O1 to O7.", "unstable_mode_per_cm": "504i", "that_mode_mostly_changes": ["O6–O7", "Si2–O6"], "free_energy_at_25_C_kJ_per_mol": {"ωB97M-V": 9.0, "PBE0-D3(BJ)": -1.8, "r²SCAN-D4": -34.6, "LC-ωPBE-D3(BJ)": 34.9, "CCSD(T)": 0.6, "ωB97M-V in C-PCM": -18.3}, "energy_without_thermal_terms_by_ωB97M-V_kJ_per_mol": -31.4, "centre": "Si2", "centre's_charge": 0.48, "centre's_neighbours": [{"atoms": "Si2–Si5", "group": "SiH₃(O), which leaves", "length_ang": 2.444, "bond_order": 0.68, "charge": 0.67}, {"atoms": "Si2–O1", "group": "OH", "length_ang": 1.696, "bond_order": 0.7, "charge": -0.92, "hydrogen_bonds_accepted": 0, "angle_from_the_leaving_atom": 126}, {"atoms": "Si2–Si3", "group": "SiH₃", "length_ang": 2.356, "bond_order": 0.95, "charge": 0.34, "angle_from_the_leaving_atom": 105}, {"atoms": "Si2–Si4", "group": "SiH₃", "length_ang": 2.357, "bond_order": 0.95, "charge": 0.33, "angle_from_the_leaving_atom": 105}, {"atoms": "Si2–O6", "group": "O(O)(Si)", "length_ang": 2.497, "bond_order": 0.19, "charge": -0.63, "hydrogen_bonds_accepted": 0, "angle_from_the_leaving_atom": 42}], "other_changing_bonds": [{"atoms": "O6–O7", "length_ang": 1.651, "bond_order": 0.78}]}, "the products' complex"], "barrier_at_25_C_kJ_per_mol": {"ωB97M-V": 42.5, "PBE0-D3(BJ)": 51.8, "r²SCAN-D4": 50.2, "LC-ωPBE-D3(BJ)": 62.4, "CCSD(T)": 47.0, "ωB97M-V in C-PCM": 50.5}}, "net_reaction": {"about": "That bond's reaction with the neutral reagent, between separate molecules in the continuum with no explicit water, each at 1 mol/L but for water, which is pure. The path's own products may differ from these, as by taking up water. Against eight measured equilibria, ωB97M-V's net reactions are 28 kJ/mol (109%) too favourable for the four in which HF replaces a borate's OH, and 6 (47%) off on average for the rest.", "smiles": "OO + O[Si]([SiH3])([SiH3])[SiH3] >> O + O[Si]([SiH3])([SiH3])O[SiH3]", "free_energy_at_25_C_kJ_per_mol": {"ωB97M-V": -517.2, "PBE0-D3(BJ)": -489.3, "r²SCAN-D4": -503.6, "LC-ωPBE-D3(BJ)": -505.8, "CCSD(T)": -525.8, "ωB97M-V in C-PCM": -519.5}, "energy_without_thermal_terms_by_ωB97M-V_kJ_per_mol": -532.8}, "other_saddles_or_held_points": {"about": "These are the structures' own B3LYP-D4 energies, with no thermal terms, above the reactants' complex. None is on the paths above.", "list": [{"between": ["intermediate 2", "intermediate 1"], "is_a_saddle": true, "energy_kJ_per_mol": 34.6, "changing_bonds_ang": ["Si–O 2.57", "Si–O 2.24"]}]}, "starts_in_the_search": 13048, "series": ["Si–SiH₃, with OH or SiH₃ on the centre, in which what changes is the number of SiH₃ groups on the centre", "Si(OH)–SiH₃, with SiH₃ or GeH₃ on the centre, in which what changes is the number of GeH₃ groups on the centre", "M(OH) with three M′H₃ groups, one of which leaves, in which what changes is the elements M and M′", "Si(SiH₃)(OH)R–SiH₃, in which what changes is the group R on the centre", "Si(SiH₃)₂(OH)–SiH₃ with each etchant"], "structures_ang": {"the separate cluster": ["O 1.769 0.957 -0.796", "Si 0.400 0.199 -0.180", "Si 0.738 -2.098 -0.523", "Si 0.139 0.630 2.121", "Si -1.545 0.896 -1.312", "H 1.812 1.925 -0.749", "H 1.955 -2.570 0.191", "H -0.440 -2.839 0.001", "H 0.890 -2.403 -1.970", "H 1.317 0.153 2.893", "H -0.026 2.088 2.373", "H -1.073 -0.075 2.619", "H -1.761 2.358 -1.143", "H -2.724 0.178 -0.758", "H -1.449 0.602 -2.767"], "the reactants' complex": ["O -1.662 0.683 0.284", "Si -0.456 -0.311 -0.113", "Si 1.320 -0.308 1.448", "Si -1.115 -2.569 -0.316", "Si 0.577 0.223 -2.172", "O -1.158 3.121 0.573", "O -0.487 3.156 1.853", "H 0.452 3.064 1.612", "H 2.390 -1.276 1.068", "H 1.962 1.036 1.550", "H 0.866 -0.671 2.822", "H -2.160 -2.757 -1.364", "H -1.676 -3.110 0.956", "H 0.044 -3.430 -0.689", "H -0.374 0.152 -3.320", "H 1.139 1.605 -2.167", "H 1.703 -0.707 -2.477", "H -1.370 2.098 0.452"], "saddle 1": ["O -1.713 0.342 0.765", "Si -0.381 -0.292 -0.038", "Si 0.909 1.337 -1.122", "Si 1.011 -1.581 1.350", "Si -1.319 -1.751 -1.630", "O 0.456 1.644 1.776", "O -0.391 2.859 1.807", "H -1.350 0.996 1.401", "H 2.321 1.335 -0.657", "H 0.330 2.698 -0.935", "H 0.961 1.123 -2.602", "H 0.212 -2.230 2.428", "H 2.094 -0.791 1.993", "H 1.661 -2.668 0.562", "H -2.093 -2.865 -1.013", "H -0.227 -2.360 -2.441", "H -2.232 -1.041 -2.570", "H -0.250 3.244 0.925"], "intermediate 1": ["O -1.687 -0.945 -0.822", "Si -0.290 -0.093 -0.329", "Si -0.510 1.322 1.543", "Si 0.326 -2.045 1.039", "Si 1.901 -0.050 -1.265", "O -0.571 1.206 -1.608", "O -1.983 1.608 -1.807", "H -2.267 -0.385 -1.368", "H 0.824 1.554 2.172", "H -1.075 2.675 1.243", "H -1.373 0.743 2.617", "H -0.799 -2.638 1.837", "H 0.884 -3.213 0.275", "H 1.384 -1.749 2.061", "H 2.421 1.199 -1.898", "H 2.012 -1.114 -2.309", "H 2.890 -0.420 -0.208", "H -2.086 2.342 -1.174"], "saddle 2": ["O 1.329 -1.247 -1.233", "Si 0.287 -0.183 -0.355", "Si 2.083 0.388 1.124", "Si -1.120 -1.531 0.963", "Si -0.838 1.957 0.133", "O -0.611 0.286 -1.823", "O -0.557 -0.659 -3.025", "H 0.940 -1.474 -2.099", "H 1.597 0.761 2.488", "H 3.115 -0.675 1.338", "H 2.850 1.582 0.643", "H -2.423 -1.830 0.293", "H -1.463 -0.853 2.249", "H -0.541 -2.858 1.335", "H -0.301 3.125 -0.634", "H -0.626 2.329 1.571", "H -2.323 2.020 -0.050", "H -1.398 -1.139 -2.919"], "the products' complex": ["O -1.248 0.577 1.232", "Si -0.642 0.267 -0.206", "Si -2.292 0.109 -1.891", "Si 0.993 1.862 -0.843", "Si 1.291 -2.100 0.479", "O 0.146 -1.215 -0.295", "O 0.453 0.533 3.235", "H -0.206 0.539 2.470", "H -3.055 1.383 -2.034", "H -1.713 -0.198 -3.231", "H -3.288 -0.963 -1.591", "H 0.405 3.228 -0.964", "H 1.627 1.553 -2.159", "H 2.099 1.959 0.155", "H 2.528 -1.301 0.672", "H 0.804 -2.554 1.806", "H 1.602 -3.287 -0.354", "H 0.495 -0.392 3.517"], "held point 1": ["O -1.544 -0.746 -0.433", "Si -0.072 0.031 -0.444", "Si 0.062 1.170 -2.497", "Si 1.734 -1.475 -0.339", "Si 0.168 1.594 1.298", "O -1.055 -0.967 2.619", "O -2.065 -1.801 1.921", "H -1.800 -1.177 0.435", "H 1.400 1.812 -2.621", "H -0.118 0.250 -3.654", "H -0.971 2.238 -2.600", "H 1.746 -2.408 -1.501", "H 3.015 -0.716 -0.351", "H 1.697 -2.296 0.902", "H 0.916 2.780 0.775", "H 0.949 1.090 2.457", "H -1.151 2.098 1.762", "H -2.911 -1.477 2.271"], "intermediate 2": ["O 0.203 -0.125 -2.005", "Si 0.029 0.348 -0.390", "Si -1.521 2.116 -0.333", "Si 2.071 1.244 0.374", "Si -0.635 -1.385 1.045", "O -1.104 -2.540 -0.422", "O 0.020 -2.809 -1.318", "H 0.256 -1.104 -2.047", "H -1.683 2.606 1.063", "H -1.097 3.276 -1.167", "H -2.861 1.687 -0.824", "H 2.647 2.215 -0.601", "H 1.901 1.965 1.666", "H 3.097 0.183 0.587", "H -0.394 -0.448 2.277", "H 0.451 -2.349 1.433", "H -2.069 -1.665 1.400", "H 0.690 -3.215 -0.736"], "saddle 3": ["O 1.381 1.638 0.667", "Si 0.635 0.245 0.052", "Si 1.936 -1.556 0.835", "Si 0.897 0.317 -2.290", "Si -1.686 -0.434 0.400", "O -1.437 1.164 1.099", "O -2.723 1.899 1.830", "H 0.746 2.247 1.076", "H 1.649 -2.813 0.091", "H 1.687 -1.822 2.281", "H 3.394 -1.277 0.690", "H 2.325 0.469 -2.695", "H 0.159 1.476 -2.869", "H 0.382 -0.917 -2.944", "H -2.844 -0.094 -0.492", "H -1.227 -1.687 -0.394", "H -2.157 -1.164 1.621", "H -3.117 2.309 1.041"]}, "run_times": ["search by a learned potential (OrbMol-v2) plus a model of solvation, 3 runs (15 to 18 atoms): 21 to 982 s each on 16 vCPUs (AMD EPYC).", "convergence of saddles, with the descents to their ends, by B3LYP-D4 in C-PCM water, in PySCF, 5 runs (18 atoms): 379 to 688 s each on 8 vCPUs (AMD EPYC, Intel Xeon).", "relaxation of the lowest candidates by B3LYP-D4 in C-PCM water, in PySCF, 5 runs (18 atoms): 52 to 284 s each on 8 vCPUs (AMD EPYC, Intel Xeon).", "vibrations by B3LYP-D4 in C-PCM water, in PySCF, 10 runs (15 to 18 atoms): 125 to 447 s each on 16 vCPUs (AMD EPYC, Intel Xeon).", "def2-TZVPD single points in PySCF, in four functionals in SMD water, and in ωB97M-V also in C-PCM and a vacuum, 14 runs (3 to 18 atoms): 17 to 523 s each on 4 vCPUs (AMD EPYC, Intel Xeon).", "relaxation of the lowest candidates by B3LYP-D4 in C-PCM water, in PySCF, 5 runs (3 to 16 atoms): 15 to 224 s each on 4 vCPUs (AMD EPYC).", "search by a learned potential (OrbMol-v2) plus a model of solvation, 3 runs (3 to 4 atoms): 10 to 60 s each on 4 vCPUs (AMD EPYC).", "vibrations by B3LYP-D4 in C-PCM water, in PySCF, 3 runs (3 to 4 atoms): 7 to 13 s each on 4 vCPUs (AMD EPYC)."]}